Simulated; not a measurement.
{"material": "amorphous Dy₀.₆Al₀.₄O₁.₅ on monolayer WS₂", "family": "amorphous insulators on monolayer channels", "design": {"channel": "WS2", "host": "Dy", "guest": "Al", "share": 0.4, "nitrogen": 0}, "what": "one periodic stack of amorphous Dy₀.₆Al₀.₄O₁.₅ and monolayer WS₂, with two interfaces", "formula": "Al19Dy29W12H8O76S24", "method": "A stack is periodic, with one perfect trigonal prismatic sheet of 12 formula units between the two faces of a film of the insulator. The film was melted and quenched alone by the learned potential PET-MAD, with every mass set to 25 u, and four hydrogens on each face, which extra anions balance (two H₂O in an oxide). Restraints kept it within 21 Å, the anions apart, and each hydrogen on an anion near its face. That potential, with D3's dispersion, laid the sheet on the film and set the stack's height. Then r²SCAN+rVV10 relaxed its atoms for up to about eight steps at Γ, and r²SCAN at one other k-point lined up the sheet and the film's middle by the potentials at their atoms. The insulator's edges are medians over 6 cells of the glass alone, which PET-MAD quenched and r²SCAN relaxed. They are from PBE0 with 1/ε∞ of exact exchange, in one snapshot of PET-MAD's zero-point and 300 K vibrations. The sheet is cut from the 2H crystal, as r²SCAN+rVV10 relaxes that. Its edges are the free sheet's in HSE06, each moved as spin–orbit coupling moves r²SCAN's. The code is our DFT code, but for the crystal, the spin–orbit shifts and the glass's ε∞, which are VASP's.", "check_against_measurements": {"summary": "This method failed its check, against 20 barriers for holes by photoemission on MoS₂ and WS₂ of one or more layers. A change of insulator was 1.31 eV off (root mean square), where 0.5 was allowed and predicting no change gives 1.28. The values were 1.0 eV off, and the worst, one each of TiO₂ and ZnO, 2.5 eV. Three changes of channel on silica were 0.95 eV off, against 0.57. Six conduction edges by internal photoemission were from 0.4 eV too low to 1.4 eV too high. These figures are from before hydrogen was tethered to the anions in the melt. The channel's gap, which the barrier for electrons subtracts, is unchecked, as are the density, the permittivity and the bonds.", "properties": {}}, "known_limit": "Where our DFT code holds a lanthanide's 4f shell in the core, it uses pslibrary's PAW files with an added f projector. That projector was set by agreement with VASP, so a repeat in VASP isn't wholly independent.", "caveats": ["The barriers rest on the dipoles of the film's faces, which the potential and the assumed amount of hydrogen set, and the standard errors leave that out. The potential feels no long-range field, and nothing keeps a film unpolarised. So a stack's barriers are for the film's middle, between faces whose own can differ by 2 eV. An insulator that is grown on a sheet may meet it quite differently, and its screening of the sheet's gap isn't included.", "A stack has a gap if r²SCAN gives it over 0.3 eV at its one k-point. The others are averaged in, and the mean is unsound if they are the majority.", "The learned potential treated Dy as Y. DFT has Dy with its 4f shell in the core, so the edges leave out any 4f levels.", "By our own rule, a cell is partly crystallised if its cations' strongest Bragg peak is over half a perfect crystal's. Glassy ones have 0.15 to 0.4 of it, and some lie between.", "The hybrid's gaps of these glasses can miss those of real films by about 2 eV either way. Silica's is 9.9 eV against a measured 8.9 (Afanas'ev and Stesmans, 2000).", "The quick quench leaves defects in some films, such as molecules of water, or silicon with under four anions."], "this_stack": {"electron_barrier_ev": 2.867, "hole_barrier_ev": 1.299, "r2scan_gap_at_one_k_point_ev": 2.164}, "mean_of_all_stacks": {"electron_barrier_ev": 2.93, "hole_barrier_ev": 1.237, "percent_with_a_gap": 100.0}, "partly_crystallised": false, "strongest_bragg_peak_of_the_cations": 0.25, "closest_pair_across_without_hydrogen": {"atoms": "S–O", "angstrom": 2.98}, "hydrogens_on_no_anion": 0, "oxygens_with_two_or_more_hydrogens": 0, "quench_ps": 14.4, "structure_from_learned_potential": {"lattice_angstrom": [[10.97, 0.0, 0.0], [-5.485, 9.5, 0.0], [0.0, 0.0, 25.058]], "sites_fractional": [["W", 0.1591, 0.6431, 0.0611], ["S", 0.8239, 0.3089, 0.998], ["S", 0.8259, 0.3102, 0.1187], ["W", 0.325, 0.9761, 0.0613], ["S", 0.9937, 0.6445, 0.9985], ["S", 0.9904, 0.6418, 0.1233], ["W", 0.1582, 0.1428, 0.0608], ["S", 0.8252, 0.8092, 0.9993], ["S", 0.8256, 0.8097, 0.1228], ["W", 0.3261, 0.4776, 0.0611], ["S", 0.9922, 0.1424, 0.9977], ["S", 0.9916, 0.1442, 0.1229], ["W", 0.4918, 0.8095, 0.0612], ["S", 0.1611, 0.4784, 0.9981], ["S", 0.1578, 0.4759, 0.123], ["W", 0.4919, 0.3093, 0.0605], ["S", 0.1586, 0.9761, 0.9988], ["S", 0.1584, 0.977, 0.1236], ["W", 0.658, 0.6424, 0.0609], ["S", 0.3255, 0.3101, 0.9986], ["S", 0.3252, 0.3103, 0.1227], ["W", 0.8257, 0.9771, 0.0607], ["S", 0.4923, 0.6434, 0.9988], ["S", 0.4932, 0.6441, 0.1239], ["W", 0.6562, 0.1409, 0.0597], ["S", 0.3254, 0.8098, 0.9988], ["S", 0.3246, 0.8092, 0.1236], ["W", 0.8245, 0.4782, 0.0595], ["S", 0.49, 0.142, 0.9981], ["S", 0.4932, 0.1434, 0.1233], ["W", 0.9927, 0.8101, 0.0612], ["S", 0.6571, 0.4761, 0.9976], ["S", 0.6588, 0.4757, 0.1226], ["W", 0.9946, 0.3099, 0.0595], ["S", 0.6581, 0.975, 0.9982], ["S", 0.659, 0.978, 0.1228], ["Al", 0.7815, 0.78, 0.8602], ["O", 0.2972, 0.9359, 0.7719], ["O", 0.4852, 0.4354, 0.7204], ["O", 0.5403, 0.6935, 0.7588], ["O", 0.4388, 0.9866, 0.667], ["Al", 0.2394, 0.8444, 0.2925], ["O", 0.5932, 0.6821, 0.8599], ["O", 0.8143, 0.7506, 0.6845], ["O", 0.2508, 0.8025, 0.3622], ["O", 0.0786, 0.6398, 0.8052], ["Dy", 0.4077, 0.6109, 0.5577], ["Al", 0.8726, 0.3969, 0.3708], ["O", 0.8561, 0.3517, 0.7802], ["Al", 0.4424, 0.2449, 0.5089], ["Dy", 0.3784, 0.1305, 0.6204], ["Al", 0.6186, 0.0448, 0.6846], ["O", 0.7543, 0.2404, 0.4062], ["O", 0.9605, 0.3828, 0.3141], ["Dy", 0.6015, 0.3793, 0.4067], ["Dy", 0.6321, 0.5439, 0.6493], ["Dy", 0.7211, 0.9057, 0.5705], ["O", 0.2827, 0.7167, 0.7247], ["Dy", 0.9137, 0.679, 0.7584], ["O", 0.0961, 0.7993, 0.6916], ["O", 0.4498, 0.2889, 0.2359], ["Al", 0.7089, 0.0765, 0.3725], ["O", 0.694, 0.796, 0.3361], ["O", 0.9704, 0.1538, 0.2866], ["Dy", 0.8795, 0.5617, 0.2712], ["O", 0.0392, 0.118, 0.5004], ["O", 0.2739, 0.1352, 0.6954], ["Dy", 0.5045, 0.1387, 0.2726], ["O", 0.612, 0.2219, 0.8659], ["O", 0.3171, 0.5343, 0.8132], ["O", 0.9138, 0.8795, 0.5693], ["O", 0.755, 0.4378, 0.3387], ["O", 0.6252, 0.3721, 0.5027], ["O", 0.4952, 0.8411, 0.5533], ["Al", 0.0714, 0.4588, 0.5522], ["Dy", 0.5136, 0.4801, 0.8074], ["O", 0.5079, 0.501, 0.3777], ["O", 0.8355, 0.9474, 0.8875], ["Dy", 0.7456, 0.8763, 0.7332], ["O", 0.9226, 0.376, 0.513], ["O", 0.9657, 0.0476, 0.7124], ["Dy", 0.319, 0.4177, 0.4308], ["Al", 0.4225, 0.2541, 0.7332], ["Dy", 0.6203, 0.7203, 0.4149], ["O", 0.8296, 0.5552, 0.5808], ["O", 0.5583, 0.914, 0.3848], ["Al", 0.8607, 0.2256, 0.2779], ["Dy", 0.183, 0.5604, 0.3378], ["Dy", 0.9619, 0.2271, 0.6703], ["O", 0.8309, 0.5071, 0.6947], ["O", 0.5671, 0.2295, 0.7413], ["O", 0.7118, 0.088, 0.5184], ["O", 0.7829, 0.3008, 0.234], ["O", 0.3827, 0.6044, 0.2891], ["Al", 0.1548, 0.2281, 0.5523], ["O", 0.6847, 0.5758, 0.2496], ["Dy", 0.4604, 0.4562, 0.2938], ["Dy", 0.7884, 0.4175, 0.8585], ["O", 0.0858, 0.045, 0.3621], ["Al", 0.7498, 0.338, 0.7249], ["O", 0.4077, 0.821, 0.8334], ["Dy", 0.0734, 0.4204, 0.8105], ["Dy", 0.9124, 0.2085, 0.4641], ["O", 0.3177, 0.2362, 0.555], ["O", 0.4526, 0.2183, 0.3428], ["Dy", 0.2142, 0.8459, 0.5261], ["O", 0.8371, 0.6638, 0.8893], ["Dy", 0.8964, 0.9195, 0.3042], ["O", 0.1905, 0.4011, 0.5318], ["O", 0.0107, 0.55, 0.3976], ["O", 0.3884, 0.898, 0.4669], ["Al", 0.5272, 0.9883, 0.5144], ["Dy", 0.5214, 0.064, 0.8074], ["O", 0.0581, 0.1611, 0.6107], ["Dy", 0.7279, 0.6164, 0.5166], ["Al", 0.9591, 0.9318, 0.5021], ["O", 0.2513, 0.0108, 0.2878], ["O", 0.5745, 0.3297, 0.6203], ["O", 0.3833, 0.2586, 0.4463], ["O", 0.1871, 0.9283, 0.5976], ["O", 0.7364, 0.8728, 0.2347], ["Al", 0.2625, 0.1351, 0.3357], ["Al", 0.3822, 0.8165, 0.4067], ["O", 0.4123, 0.9089, 0.2654], ["O", 0.7217, 0.518, 0.7993], ["O", 0.1197, 0.6676, 0.2741], ["Dy", 0.1313, 0.1488, 0.7708], ["O", 0.7494, 0.2251, 0.6716], ["O", 0.1304, 0.3412, 0.7326], ["O", 0.4586, 0.0979, 0.537], ["Dy", 0.339, 0.545, 0.7141], ["Al", 0.2824, 0.8756, 0.7042], ["Dy", 0.0026, 0.6149, 0.6341], ["Dy", 0.0207, 0.9421, 0.6464], ["O", 0.631, 0.6762, 0.5801], ["Al", 0.469, 0.7048, 0.8224], ["Al", 0.0557, 0.195, 0.3542], ["O", 0.7671, 0.6177, 0.4292], ["O", 0.7164, 0.9752, 0.6519], ["O", 0.3531, 0.642, 0.4074], ["O", 0.9469, 0.755, 0.3157], ["Dy", 0.5473, 0.823, 0.285], ["O", 0.8637, 0.8311, 0.7969], ["O", 0.6383, 0.0065, 0.7514], ["O", 0.4024, 0.5386, 0.6364], ["O", 0.0944, 0.3315, 0.4033], ["O", 0.7796, 0.8501, 0.4809], ["O", 0.0343, 0.2032, 0.8347], ["O", 0.1639, 0.6429, 0.5596], ["O", 0.05, 0.8481, 0.4772], ["O", 0.6911, 0.1013, 0.304], ["Dy", 0.7376, 0.3241, 0.5694], ["O", 0.4988, 0.5661, 0.4856], ["O", 0.9981, 0.4131, 0.6178], ["Dy", 0.9845, 0.7305, 0.3984], ["O", 0.2486, 0.2936, 0.3315], ["O", 0.3533, 0.2523, 0.7973], ["Al", 0.2543, 0.7622, 0.793], ["O", 0.9826, 0.4208, 0.8896], ["O", 0.8687, 0.0823, 0.385], ["H", 0.7557, 0.9112, 0.1993], ["H", 0.7021, 0.6643, 0.2344], ["H", 0.4234, 0.2882, 0.1992], ["H", 0.7896, 0.2983, 0.1954], ["H", 0.9066, 0.7055, 0.917], ["H", 0.9642, 0.1283, 0.8575], ["H", 0.9763, 0.3514, 0.9145], ["H", 0.7807, 0.9544, 0.9161]]}, "structure_after_r2scan": {"lattice_angstrom": [[10.97, 0.0, 0.0], [-5.485, 9.5, 0.0], [0.0, 0.0, 25.058]], "sites_fractional": [["W", 0.1392, 0.6118, 0.0581], ["S", 0.8049, 0.2776, 0.9942], ["S", 0.8047, 0.2778, 0.1167], ["W", 0.3053, 0.9451, 0.058], ["S", 0.9743, 0.6135, 0.9952], ["S", 0.9707, 0.6104, 0.1205], ["W", 0.1385, 0.1115, 0.0579], ["S", 0.805, 0.779, 0.9962], ["S", 0.8054, 0.7784, 0.1207], ["W", 0.306, 0.446, 0.0582], ["S", 0.9732, 0.1121, 0.9951], ["S", 0.9726, 0.1131, 0.1206], ["W", 0.4716, 0.7778, 0.058], ["S", 0.1415, 0.4469, 0.9951], ["S", 0.1386, 0.445, 0.1208], ["W", 0.4726, 0.2783, 0.0571], ["S", 0.1384, 0.945, 0.9952], ["S", 0.1389, 0.9453, 0.1208], ["W", 0.6385, 0.6117, 0.058], ["S", 0.305, 0.2789, 0.9951], ["S", 0.3059, 0.2784, 0.12], ["W", 0.8058, 0.9461, 0.058], ["S", 0.4719, 0.6116, 0.9952], ["S", 0.4727, 0.6122, 0.1211], ["W", 0.6365, 0.1106, 0.0563], ["S", 0.3053, 0.7783, 0.9953], ["S", 0.3053, 0.7784, 0.1208], ["W", 0.8052, 0.4462, 0.0563], ["S", 0.47, 0.1107, 0.9941], ["S", 0.4728, 0.1122, 0.1202], ["W", 0.9721, 0.7787, 0.0582], ["S", 0.6379, 0.446, 0.994], ["S", 0.6396, 0.4447, 0.1198], ["W", 0.9742, 0.2793, 0.057], ["S", 0.638, 0.9436, 0.9948], ["S", 0.6379, 0.9465, 0.1199], ["Al", 0.7866, 0.7839, 0.8593], ["O", 0.2985, 0.9418, 0.7719], ["O", 0.4855, 0.4423, 0.7207], ["O", 0.5432, 0.6992, 0.759], ["O", 0.4406, 0.9905, 0.6675], ["Al", 0.2487, 0.8547, 0.2939], ["O", 0.5987, 0.6915, 0.86], ["O", 0.8205, 0.7604, 0.685], ["O", 0.2625, 0.8095, 0.3625], ["O", 0.0806, 0.6461, 0.8061], ["Dy", 0.4124, 0.6181, 0.5584], ["Al", 0.883, 0.408, 0.3738], ["O", 0.8587, 0.3603, 0.7773], ["Al", 0.4462, 0.252, 0.5105], ["Dy", 0.3824, 0.1374, 0.6218], ["Al", 0.6208, 0.0499, 0.6844], ["O", 0.7635, 0.2496, 0.4079], ["O", 0.9699, 0.3953, 0.3167], ["Dy", 0.6095, 0.3894, 0.4098], ["Dy", 0.6359, 0.5515, 0.6501], ["Dy", 0.7262, 0.9134, 0.5713], ["O", 0.2836, 0.7211, 0.7258], ["Dy", 0.9174, 0.6875, 0.7566], ["O", 0.0986, 0.8057, 0.6919], ["O", 0.4625, 0.2998, 0.2378], ["Al", 0.7178, 0.0881, 0.3727], ["O", 0.6989, 0.799, 0.338], ["O", 0.9816, 0.1678, 0.2875], ["Dy", 0.8874, 0.5725, 0.2747], ["O", 0.0426, 0.124, 0.5021], ["O", 0.274, 0.1419, 0.6957], ["Dy", 0.5102, 0.148, 0.2769], ["O", 0.6152, 0.231, 0.8652], ["O", 0.3202, 0.5413, 0.8141], ["O", 0.9171, 0.8838, 0.5707], ["O", 0.7652, 0.4501, 0.3421], ["O", 0.6292, 0.3789, 0.5045], ["O", 0.4995, 0.8478, 0.5532], ["Al", 0.075, 0.4665, 0.553], ["Dy", 0.5147, 0.4863, 0.8074], ["O", 0.5149, 0.5099, 0.3803], ["O", 0.8465, 0.9485, 0.8908], ["Dy", 0.7494, 0.8838, 0.7332], ["O", 0.9265, 0.3833, 0.5137], ["O", 0.9679, 0.0559, 0.7129], ["Dy", 0.3249, 0.4256, 0.4319], ["Al", 0.4226, 0.2612, 0.7333], ["Dy", 0.6237, 0.727, 0.4171], ["O", 0.8303, 0.5608, 0.5816], ["O", 0.5662, 0.9247, 0.3829], ["Al", 0.8734, 0.2412, 0.279], ["Dy", 0.1924, 0.573, 0.3393], ["Dy", 0.9627, 0.2341, 0.6709], ["O", 0.8304, 0.5149, 0.6933], ["O", 0.568, 0.2369, 0.7407], ["O", 0.7182, 0.0967, 0.5208], ["O", 0.8057, 0.3231, 0.2341], ["O", 0.392, 0.6144, 0.2915], ["Al", 0.1581, 0.2353, 0.5536], ["O", 0.6948, 0.5861, 0.2495], ["Dy", 0.472, 0.4684, 0.2967], ["Dy", 0.7921, 0.4243, 0.8541], ["O", 0.0946, 0.058, 0.3644], ["Al", 0.7497, 0.3448, 0.7222], ["O", 0.4117, 0.829, 0.8333], ["Dy", 0.0776, 0.4302, 0.8092], ["Dy", 0.9178, 0.2153, 0.4657], ["O", 0.3199, 0.2412, 0.5565], ["O", 0.4624, 0.2344, 0.3451], ["Dy", 0.2221, 0.8558, 0.5266], ["O", 0.8424, 0.667, 0.888], ["Dy", 0.9021, 0.9317, 0.3083], ["O", 0.1944, 0.4085, 0.5334], ["O", 0.02, 0.5631, 0.3994], ["O", 0.3987, 0.912, 0.467], ["Al", 0.5338, 0.9977, 0.5159], ["Dy", 0.5221, 0.0716, 0.8062], ["O", 0.059, 0.1683, 0.6117], ["Dy", 0.7302, 0.6234, 0.5185], ["Al", 0.9637, 0.9381, 0.5038], ["O", 0.2647, 0.0235, 0.2924], ["O", 0.577, 0.3383, 0.6213], ["O", 0.3881, 0.2656, 0.4477], ["O", 0.1914, 0.9348, 0.5984], ["O", 0.745, 0.8842, 0.2374], ["Al", 0.2716, 0.1478, 0.3396], ["Al", 0.3927, 0.8276, 0.4077], ["O", 0.4207, 0.9199, 0.2657], ["O", 0.7239, 0.5282, 0.7976], ["O", 0.1272, 0.6788, 0.2754], ["Dy", 0.132, 0.1574, 0.7712], ["O", 0.7483, 0.2305, 0.6694], ["O", 0.1329, 0.3477, 0.7332], ["O", 0.464, 0.1056, 0.5391], ["Dy", 0.342, 0.5513, 0.7142], ["Al", 0.2838, 0.8796, 0.7044], ["Dy", 0.006, 0.625, 0.6327], ["Dy", 0.0253, 0.951, 0.6473], ["O", 0.6338, 0.6847, 0.5815], ["Al", 0.4723, 0.7119, 0.8225], ["Al", 0.0643, 0.2075, 0.3556], ["O", 0.7705, 0.6254, 0.431], ["O", 0.7198, 0.9808, 0.653], ["O", 0.3652, 0.6539, 0.4095], ["O", 0.9537, 0.7671, 0.318], ["Dy", 0.5544, 0.8331, 0.2884], ["O", 0.87, 0.8404, 0.7967], ["O", 0.6424, 0.0158, 0.7516], ["O", 0.4068, 0.5452, 0.637], ["O", 0.0988, 0.3413, 0.4051], ["O", 0.7842, 0.8571, 0.4824], ["O", 0.035, 0.2134, 0.8356], ["O", 0.165, 0.651, 0.5599], ["O", 0.056, 0.856, 0.4788], ["O", 0.702, 0.117, 0.3043], ["Dy", 0.7417, 0.3303, 0.5709], ["O", 0.5035, 0.57, 0.4876], ["O", 0.0006, 0.4219, 0.6186], ["Dy", 0.9858, 0.7375, 0.401], ["O", 0.2584, 0.3069, 0.3347], ["O", 0.3546, 0.2589, 0.7974], ["Al", 0.2564, 0.7694, 0.7938], ["O", 0.9797, 0.4212, 0.8887], ["O", 0.875, 0.0885, 0.3847], ["H", 0.7699, 0.9318, 0.2036], ["H", 0.7141, 0.6793, 0.239], ["H", 0.4461, 0.3086, 0.2008], ["H", 0.7995, 0.3104, 0.1959], ["H", 0.9278, 0.7135, 0.9086], ["H", 0.9686, 0.1363, 0.8583], ["H", 0.963, 0.3375, 0.9073], ["H", 0.7803, 0.9537, 0.9144]]}, "definitions": "The barrier for holes is the channel's valence edge less the insulator's, and that for electrons is the insulator's conduction edge less the channel's. By our own rule, the glass's valence edge passes over one filled level for every 20 anions, which in oxides usually puts it 0.2 to 0.7 eV under the highest, and with nitrogen can put it further. Its conduction edge passes over up to as many empty levels that are spread over fewer than ten atoms.", "run_times": ["r²SCAN and HSE06 on the channel in our DFT code, 2 runs (3 to 12 atoms): 22 to 28 s each on 16 vCPUs (AMD EPYC, Intel Xeon).", "melt, quench and vibrations of the glass with PET-MAD, 6 runs (105 atoms): 849 to 992 s each on 4 vCPUs (Intel Xeon).", "r²SCAN relaxation of the glass in our DFT code, 6 runs (105 atoms): 105 to 225 s each on 16 vCPUs (AMD EPYC).", "levels of the glass in our DFT code, once with HSE06 and twice with dielectric-dependent PBE0, 6 runs (105 atoms): 198 to 584 s each on 16 vCPUs (AMD EPYC, Intel Xeon).", "melt and quench of the film with PET-MAD, 16 runs (132 atoms): 910 to 2,129 s each on 4 vCPUs (AMD EPYC, Intel Xeon).", "relaxation of the sheet on the film with PET-MAD and D3, 16 runs (168 atoms): 279 to 630 s each on 4 vCPUs (AMD EPYC, Intel Xeon).", "r²SCAN+rVV10 relaxation of the stack in our DFT code, 16 runs (168 atoms): 64 to 217 s each on 16 vCPUs (AMD EPYC, Intel Xeon)."]}